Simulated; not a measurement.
{"formula": "NaAg4F7", "space_group": "P1", "property": "Bader charges", "method": {"name": "r²SCAN, with Bader's analysis of the density", "program": "our DFT code", "known_error": "In our tests on over 100 crystals, our DFT code's and VASP's mean charges of an element differed by 0.01 e in the median, and by about 0.3 e at most, in perchlorates, where our DFT code's match a calculation with all the electrons."}, "notes": ["Sites are numbered by element in the order of the structure's list, and are given only where an element's atoms differ by 0.05 e or more.", "A Bader charge is not an oxidation state: in a salt it's usually smaller, and in an alloy it also counts how the atoms share the space.", "Our own script averages the atoms' charges, and gives any maximum of the density on a bond between two like atoms of a non-metal or metalloid to those atoms.", "The remaining notes are on the crystal's structure and ground state.", "r²SCAN can choose the wrong magnetic order, or give one to a crystal that really has none."], "caution": "The crystal's structure or ground state is in some doubt; see the notes after the results.", "values": {"mean_charges_e": {"Na": 0.9, "Ag": 1.01, "F": -0.71}, "charges_of_unlike_sites_e": {"Ag1": 1.17, "Ag2": 0.85, "Ag3": 0.87, "Ag4": 1.17, "F1": -0.71, "F2": -0.71, "F3": -0.69, "F4": -0.74, "F5": -0.73, "F6": -0.7, "F7": -0.67}, "mean_basin_volumes_Å3": {"Na": 7.9, "Ag": 16.6, "F": 13.3}}, "structure": {"cell": {"a": 3.297, "b": 5.636, "c": 9.551, "alpha": 105.62, "beta": 92.38, "gamma": 99.84}, "sites": [["Na", "1a", 0, 0, 0], ["Ag", "1a", -0.1182, 0.7722, 0.5822], ["Ag", "1a", 0.2146, 0.3802, 0.7758], ["Ag", "1a", 0.5242, 0.1667, 0.3782], ["Ag", "1a", 0.7597, 0.5506, 0.1582], ["F", "1a", -0.166, 0.7084, 0.7889], ["F", "1a", 0.0767, 0.2948, 0.2211], ["F", "1a", 0.1706, 0.4575, 0.5283], ["F", "1a", 0.4435, 0.8052, 0.0954], ["F", "1a", 0.5801, 0.268, 0.957], ["F", "1a", 0.5854, 0.0835, 0.6292], ["F", "1a", 0.92, 0.8167, 0.3674]], "relaxed_in": "r²SCAN", "starting_structure": "a calculated one from the Alexandria database"}, "ground_state": {"method": "r²SCAN", "program": "our DFT code", "energy_above_hull_meV_per_atom": 2, "magnetic_order": "antiferromagnetic"}, "notes_on_the_results": {"notes": ["The remaining notes are on the crystal's structure and ground state.", "The crystal's relaxation moved far from the starting structure.", "Without a U, the gap in r²SCAN of a compound with moments on an open d shell can be several times too narrow."]}, "run_times": {"this_property": ["Our DFT code, r²SCAN single point with Bader charges (24 atoms, 140 k-points, spin-polarised): 91 s on 16 vCPUs (AMD EPYC)."]}}